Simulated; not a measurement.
{"formula": "Zr4ZnGa3", "space_group": "Pmm2", "property": "optical response and colour of a metal", "method": {"name": "r²SCAN", "program": "dft", "known_error": "In our tests on 21 metals, its reflectance near 633 nm missed the measured one by 4 percentage points in the median, but by 19 to 28 in copper, TiN and AuAl₂, and in an earlier test by 38 in VN."}, "notes": ["The spectrum is that of independent particles, without local fields or spin–orbit coupling. The free electrons' damping isn't calculated, but taken as 0.1 eV. The transitions between bands are smeared by 0.1 eV, and their lifetimes, which would smooth peaks and dips, are left out.", "A reflectance is a flat surface's at normal incidence, and the colour is that of its mirror reflection in daylight. They and ε are means over polarisations. The film is free-standing and has that mean ε, and the sunlight is AM1.5G. The sphere is far smaller than the wavelength, and a value for a range is a mean over photon energy. The dip is the lowest clear local minimum from 390 to 750 nm, and its place is only rough.", "The lowest plasmon is taken as the first energy at which ε₁ rises through zero with an ε₂ under 2, or under 5 if that zero is sharp. The strongest peak of energy loss can lie far higher. Over 8 eV ε₁ often grazes zero, so the plasmon can be many eV wide, and another zero could have counted. Its energy hasn't been tested against measurement."], "structure": {"cell": {"a": 3.81, "b": 3.937, "c": 10.251}, "sites": [["Zr", "1a", 0, 0, 0], ["Zr", "1b", 0, 0.5, 0.4998], ["Zr", "1c", 0.5, 0, 0.2872], ["Zr", "1d", 0.5, 0.5, 0.7875], ["Zn", "1a", 0, 0, 0.7226], ["Ga", "1b", 0, 0.5, 0.224], ["Ga", "1c", 0.5, 0, 0.5643], ["Ga", "1d", 0.5, 0.5, 0.0636]], "relaxed_in": "r²SCAN", "starting_structure": "a calculated one from the Alexandria database"}, "values": {"unscreened_plasma_energy_of_free_electrons_eV": 3.77, "least_unscreened_plasma_energy_over_polarisations_eV": 2.76, "polarisation_of_plasmon_and_onset": "along a", "lowest_plasmon_eV": 15.63, "interband_onset_eV": null, "reflectance_percent": {"450 nm": 40, "550 nm": 36, "633 nm": 43, "650 nm": 45}, "permittivity_at_633_nm": {"ε1": 0.24, "ε2": 11}, "dip_in_reflectance": {"wavelength_nm": 530, "reflectance_percent": 36}, "interband_ε2": {"0.5 eV": 37, "0.75 eV": 31, "1 eV": 26, "1.25 eV": 21, "1.5 eV": 18, "2 eV": 10, "3 eV": 12, "5 eV": 8.1}, "colour_CIELAB": {"L*": 68, "a*": 6, "b*": -3, "C*": 7}, "sunlight_absorbed_by_an_opaque_piece_percent": 49, "daylight_through_a_10_nm_film_percent": 41, "width_of_hyperbolic_range_eV": 0.0, "absorption_of_a_small_sphere_in_water_um2_per_um3": {"400 to 700 nm": 17, "700 to 1350 nm": 7.6}, "mean_interband_ε2_from_800_to_2500_nm": 26}, "ground_state": {"method": "r²SCAN", "program": "dft", "energy_above_hull_meV_per_atom": 28, "magnetic_order": "none"}, "notes_on_the_results": {"notes": ["The free electrons' plasma energy is 3.77 eV (5.1 along a, 2.8 along b and 3.0 along c). The plasmon is given for light polarised along a, where the crystal conducts best. That polarisation's ε₁ first rises through zero at 1.84 eV, but with an ε₂ of 9.8 that is too damped to count as a plasmon. The lowest zero that is sharp, or has little loss, is the plasmon at 15.63 eV.", "Up to 8 eV, the mean ε₂ of the transitions between bands has local peaks of 12 at 2.8 eV and 14 at 6.4 eV. For light polarised along a, the ε₂ of the transitions between bands is already over 1 at 0.3 eV, the lowest energy that is looked at, so no onset is given. A clear window, in which it stays under 1 just above the plasmon, is looked for only where the plasmon lies under 5 eV.", "At 633 nm, by axis, ε is 1.5 + 9.1i along a, 2.4 + 10i along b and −3.2 + 12i along c. Depending on the polarisation, it reflects 38% along a, 39% along b and 52% along c, a contrast of 14 points.", "Between 0.5 and 5 eV, a small sphere of it in water absorbs with its most prominent peak at 2.12 eV, where its cross-section for each volume is 18 μm² per μm³ and ε is −1.0 + 8.4i for the polarisation that absorbs most. By 5 eV that cross-section has risen further, to 48. The sphere's plasmon needs ε₁ near −3.5 and a small ε₂.", "From 0.57 eV to 1.16 eV, ε₁ is negative for one polarisation and positive for another, and that is the widest of several such stretches. But to count as hyperbolic it has to be larger in size than ε₂ in both, and no such range is 0.05 eV wide. Within that stretch it comes nearest at 0.75 eV, where ε is −31 + 26i along a, 4.9 + 39i along b and −8.9 + 37i along c."]}, "run_times": {"this_property": ["r²SCAN single point with independent-particle optics (8 atoms, 384 k-points, 192-point k-mesh for the optics, 117 bands, k·p interpolation between the k-points): 88 s on 4 vCPUs (AMD EPYC)."]}}